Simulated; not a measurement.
{"formula": "La2BiF11", "space_group": "Ibam", "property": "relaxed structure and formation energy", "method": {"name": "r²SCAN", "program": "dft", "known_error": "On oxides and halides in our tests, it missed measured formation enthalpies by 0.07 eV per atom and volumes by 1% on average. Its competing phases and elements may have used any of our builds. Put on one zero, their energies agreed within 0.13 meV per atom in nine of ten, but about one magnetic run in fifty ended in another state."}, "notes": ["A learned potential took the relaxation's first steps, and DFT finished it. No distortion of lower symmetry was looked for, except any that an order of spins or orbitals brings, so the crystal may be unstable against one.", "The values with spin–orbit coupling rest on a further run, with no atom moved. All the others leave it out. In our tests on four compounds of Pb, formation energies lay 0.12 eV per atom below measured enthalpies on average without the coupling, and 0.03 below with it.", "The hull is built from a list of measured and predicted phases of these elements, in the same method. Most of those were relaxed by a learned potential and then loosely by DFT, which in a few left the potential's cell as it was.", "Without spin–orbit coupling, which lowers free atoms of Tl, Pb, Bi and Po, the cohesive energy is too high.", "A label such as F1 counts that element's sites, in the structure's order.", "The formation energy is relative to double hcp La, rhombohedral Bi and F₂ molecules.", "Our list of phases has no other structure of this formula, so none was compared.", "The gap of a halide in r²SCAN is typically 25 to 35% too narrow, by our tests."], "structure": {"cell": {"a": 8.489, "b": 10.727, "c": 10.908}, "sites": [["La", "8j", 0.1418, 0.3175, 0], ["Bi", "4a", 0, 0, 0.25], ["F", "4d", 0.5, 0, 0], ["F", "8j", 0.1257, 0.7168, 0], ["F", "16k", 0.0857, 0.1558, 0.1514], ["F", "16k", 0.1909, 0.062, 0.3566]], "relaxed_in": "r²SCAN", "before_relaxation": {"source": "a calculated one from the Alexandria database", "space_group": "Ibam", "cell": {"a": 8.501, "b": 10.768, "c": 11.142}, "sites": [["La", "8j", 0.1414, 0.3175, 0], ["Bi", "4a", 0, 0, 0.25], ["F", "4d", 0.5, 0, 0], ["F", "8j", 0.126, 0.7176, 0], ["F", "16k", 0.0873, 0.1582, 0.1514], ["F", "16k", 0.1952, 0.0626, 0.3564]]}}, "values": {"formation_energy_eV_per_atom": -3.315, "energy_above_hull_meV_per_atom": 93, "cohesive_energy_eV_per_atom": 4.73, "band_gap_eV": 2.21, "gap_is_direct": true, "least_direct_gap_eV": 2.21, "density_g_per_cm3": 4.65, "volume_Å3_per_atom": 17.74, "magnetic_order": "none", "formation_energy_with_spin_orbit_eV_per_atom": -3.276, "band_gap_with_spin_orbit_eV": 2.25, "least_direct_gap_with_spin_orbit_eV": 2.25, "dimensions_of_bonding": 3, "is_polar": false, "nearest_neighbours_Å": {"Bi–F": 2.1, "La–F": 2.25}, "neighbours": {"La": "7 F at 2.25 to 2.48 Å", "Bi": "8 F (4 at 2.10 and 4 at 2.12 Å) [BiF₈ square antiprism]", "F1": "2 La at 2.30 Å (180° apart)", "F2": "2 La at 2.25 and 2.30 Å (161° apart)", "F3": "1 Bi at 2.12 Å and 1 La at 2.44 Å", "F4": "1 Bi at 2.10 Å and 1 La at 2.48 Å"}, "lowest_mixture_of_other_formulas": [{"formula": "LaF3", "space_group": "P-3c1", "share_of_atoms": 0.571, "formation_energy_eV_per_atom": -4.508, "structure_is_from": "the Materials Project"}, {"formula": "BiF5", "space_group": "I4/m", "share_of_atoms": 0.429, "formation_energy_eV_per_atom": -1.941, "structure_is_from": "the Materials Project"}], "energy_above_that_mixture_meV_per_atom": 93}, "notes_on_the_results": {"notes": ["Through its 7 F, La shares corners with 3 La and 4 Bi. Through its 8 F, Bi shares corners with 8 La.", "No moments survive from a start with parallel spins.", "The band gap is direct, at Γ."]}, "run_times": {"relaxation_and_ground_state": ["The learned potential PET-MAD, first guess at the structure, which DFT may not use (28 atoms): 17 s on 4 vCPUs (AMD EPYC).", "r²SCAN single point, 2 runs (28 atoms): 10 s (16 k-points) and 26 s (3×3×3 k-mesh, spin-polarised) on 4 vCPUs (AMD EPYC).", "r²SCAN single point (28 atoms, 96 k-points): 13 s on 16 vCPUs (AMD EPYC).", "r²SCAN relaxation (28 atoms, 3×3×3 k-mesh, 6 steps): 13 s on 16 vCPUs (AMD EPYC).", "r²SCAN single point with band energies, 2 runs (28 atoms, 3×3×3 k-mesh): 9 s (bands at 19 k-points) and 14 s (bands at 43 k-points) on 16 vCPUs (AMD EPYC).", "r²SCAN+SOC single point with band energies (28 atoms, 16 k-points, bands at 10 k-points): 20 s on 16 vCPUs (AMD EPYC).", "Together these used 22 vCPU-minutes."]}}